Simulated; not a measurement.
{"formula": "C2H4Cl2", "space_group": "Pnma", "property": "relaxed structure and formation energy", "method": {"name": "r²SCAN+rVV10", "program": "dft", "known_error": "On molecular and organic crystals with hydrogen in our tests, none with a Hubbard U, it put 14 formation energies 0.1 eV per atom below their measured enthalpies, and made volumes 5% too small, on average. Its competing phases and elements may have used any of our builds. Put on one zero, their energies agreed within 0.13 meV per atom in nine of ten, but about one magnetic run in fifty ended in another state."}, "notes": ["A learned potential took the relaxation's first steps, and DFT finished it. No distortion of lower symmetry was looked for, except any that an order of spins or orbitals brings, so the crystal may be unstable against one.", "The hull is built from a list of measured and predicted phases of these elements, in the same method. Most of those were relaxed by a learned potential and then loosely by DFT, which in a few left the potential's cell as it was.", "The formation energy leaves out zero-point energy, which matters with so much hydrogen.", "The cohesive energy is relative to free atoms, and not to free molecules.", "An organic compound can lie far above the hull and still keep, since its bonds change only over high barriers.", "The groups are judged by their atoms' distances, and leave out bonds to metals.", "A label such as C1 counts that element's sites, in the structure's order.", "The formation energy is relative to graphite, H₂ molecules and Cl₂ molecules.", "Our list of phases has no other structure of this formula, so none was compared.", "In a crystal of molecules, the gap in r²SCAN+rVV10 was typically 35 to 45% narrower than by G₀W₀ in our tests."], "structure": {"cell": {"a": 7.489, "b": 9.211, "c": 5.754}, "sites": [["C", "4c", 0.0659, 0.25, 0.0924], ["C", "4c", 0.1769, 0.25, 0.8754], ["H", "4c", 0.3189, 0.25, 0.9185], ["H", "4c", 0.4226, 0.25, 0.4393], ["H", "8d", 0.1457, 0.1535, 0.7732], ["Cl", "8d", 0.1099, 0.0915, 0.2649]], "relaxed_in": "r²SCAN+rVV10", "before_relaxation": {"source": "a measured one from the Crystallography Open Database", "space_group": "Pnma", "cell": {"a": 7.745, "b": 9.337, "c": 5.858}, "sites": [["C", "4c", 0.0663, 0.25, 0.0973], ["C", "4c", 0.1711, 0.25, 0.882], ["H", "4c", 0.29, 0.25, 0.925], ["H", "4c", 0.441, 0.25, 0.429], ["H", "8d", 0.148, 0.1667, 0.796], ["Cl", "8d", 0.1114, 0.0945, 0.2659]]}}, "values": {"formation_energy_eV_per_atom": -0.306, "energy_above_hull_meV_per_atom": 91, "cohesive_energy_eV_per_atom": 3.73, "band_gap_eV": 5.67, "gap_is_direct": true, "least_direct_gap_eV": 5.67, "density_g_per_cm3": 1.66, "volume_Å3_per_atom": 12.4, "magnetic_order": "none", "covalent_groups_of_non_metals_per_formula_unit": {"C2H4Cl2": 1}, "dimensions_of_bonding": 0, "is_polar": false, "nearest_neighbours_Å": {"C–H": 1.09, "C–Cl": 1.8}, "neighbours": {"C1": "1 H at 1.09 Å, 1 C at 1.50 Å and 2 Cl at 1.80 Å", "C2": "3 H at 1.09 Å and 1 C at 1.50 Å", "H1": "1 C at 1.09 Å", "H2": "1 C at 1.09 Å", "H3": "1 C at 1.09 Å", "Cl": "1 C at 1.80 Å"}, "lowest_mixture_of_other_formulas": [{"formula": "HCl", "space_group": "Cmc2_1", "share_of_atoms": 0.5, "formation_energy_eV_per_atom": -0.632, "structure_is_from": "the Materials Project"}, {"formula": "CH4", "space_group": "I-43m", "share_of_atoms": 0.312, "formation_energy_eV_per_atom": -0.258, "structure_is_from": "the Materials Project"}, {"formula": "C", "share_of_atoms": 0.188}], "energy_above_that_mixture_meV_per_atom": 91}, "measured": ["Measured at 100 K: a = 7.745 Å, b = 9.337 Å and c = 5.858 Å (Bujak et al., The Journal of Physical Chemistry B, 2008; COD 1504348). The relaxed volume is 6.3% smaller. In the measured cell, the relaxed fractional coordinates put every atom but H within 0.06 Å of its measured place, and every H within 0.23 Å. A measured place of H is often rough, above all where it was found with X-rays, which hardly see H and put it too near the atom that it is bonded to.", "Measured: volume 13.62 Å³/atom (160 K, diffraction).", "Measured: volume 13.24 Å³/atom (100 K, diffraction)."], "notes_on_the_results": {"notes": ["Its volume ends 6% smaller than in the measured structure from which it began. The calculation leaves out thermal and zero-point expansion.", "The strongest bonds, judged by their lengths, form separate C₂H₄Cl₂ groups, and the shortest contact between those is H–H at 2.83 Å. Between atoms other than H it is C–Cl at 3.58 Å.", "The relaxed crystal is itself among the listed phases, and the Materials Project or the COD lists a sample in its space group.", "No moments survive from a start with parallel spins.", "The band gap is direct, at Γ."]}, "run_times": {"relaxation_and_ground_state": ["The learned potential PET-MAD, first guess at the structure, which DFT may not use (32 atoms): 20 s on 4 vCPUs (AMD EPYC).", "r²SCAN+rVV10 single point (32 atoms, 24 k-points, spin-polarised): 7 s on 16 vCPUs (AMD EPYC).", "r²SCAN+rVV10 relaxation, 2 runs (32 atoms): 12 s (96 k-points, 2 steps) and 17 s (24 k-points, 12 steps) on 16 vCPUs (AMD EPYC).", "r²SCAN+rVV10 single point with band energies (32 atoms, 24 k-points, bands at 54 k-points): 9 s on 16 vCPUs (AMD EPYC).", "r²SCAN+rVV10 single point with band energies (32 atoms, 24 k-points, bands at 4 k-points): 11 s on 4 vCPUs (AMD EPYC).", "Together these used 14 vCPU-minutes."]}}